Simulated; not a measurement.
{"formula": "Ta2Nb4Mo", "space_group": "P-1", "property": "relaxed structure and formation energy", "method": {"name": "r²SCAN", "program": "dft", "known_error": "On alloys and other crystals with few anions or none in our tests, it missed measured formation enthalpies by 0.05 eV per atom and volumes by 1.5% on average. Its competing phases and elements may have used any of our builds. Put on one zero, their energies agreed within 0.13 meV per atom in nine of ten, but about one magnetic run in fifty ended in another state."}, "notes": ["A learned potential took the relaxation's first steps, and DFT finished it. No distortion of lower symmetry was looked for, except any that an order of spins or orbitals brings, so the crystal may be unstable against one.", "The values with spin–orbit coupling rest on a further run, with no atom moved. All the others leave it out.", "The hull is built from a list of measured and predicted phases of these elements, in the same method. Most of those were relaxed by a learned potential and then loosely by DFT, which in a few left the potential's cell as it was.", "In our tests the cohesive energies of 22 transition metals missed by 0.4 eV per atom on average, and a compound carries its elements' errors in proportion.", "The states at the Fermi level are averaged over about 0.1 eV.", "A label such as Nb1 counts that element's sites, in the structure's order.", "The formation energy is relative to bcc Ta, bcc Nb and bcc Mo.", "Our list of phases has no other structure of this formula, so none was compared."], "structure": {"cell": {"a": 2.881, "b": 7.062, "c": 7.076, "alpha": 117.52, "beta": 98.13, "gamma": 97.09}, "sites": [["Ta", "2i", 0.281, 0.7168, 0.1379], ["Nb", "2i", 0.1283, 0.8608, 0.5756], ["Nb", "2i", 0.4378, 0.5749, 0.7151], ["Mo", "1a", 0, 0, 0]], "relaxed_in": "r²SCAN", "before_relaxation": {"source": "a calculated one from the Alexandria database", "space_group": "P-1", "cell": {"a": 2.873, "b": 7.121, "c": 7.124, "alpha": 117.64, "beta": 97.99, "gamma": 97.15}, "sites": [["Ta", "2i", 0.2815, 0.7168, 0.1385], ["Nb", "2i", 0.1303, 0.8603, 0.5756], ["Nb", "2i", 0.4371, 0.5741, 0.7151], ["Mo", "1a", 0, 0, 0]]}}, "values": {"formation_energy_eV_per_atom": -0.03, "energy_above_hull_meV_per_atom": 37, "cohesive_energy_eV_per_atom": 6.78, "band_gap_eV": 0.0, "states_at_fermi_level_per_eV_per_atom": 1.16, "unenhanced_sommerfeld_coefficient_mJ_per_K2_per_mol_of_atoms": 2.73, "density_g_per_cm3": 11.16, "volume_Å3_per_atom": 17.63, "magnetic_order": "none", "formation_energy_with_spin_orbit_eV_per_atom": -0.032, "band_gap_with_spin_orbit_eV": 0.0, "states_at_fermi_level_with_spin_orbit_per_eV_per_atom": 1.17, "dimensions_of_bonding": 3, "is_polar": false, "nearest_neighbours_Å": {"Ta–Mo": 2.75, "Nb–Nb": 2.76}, "neighbours": {"Ta": "2 Mo at 2.75 and 3.25 Å, 8 Nb at 2.81 to 3.34 Å and 4 Ta (1 at 2.86, 2 at 2.88 and 1 at 3.30 Å)", "Nb1": "8 Nb at 2.76 to 3.34 Å, 2 Mo at 2.79 and 3.29 Å and 4 Ta at 2.84 to 3.31 Å", "Nb2": "8 Nb at 2.81 to 3.33 Å, 4 Ta (2 at 2.81 to 2.85 and 2 at 3.23 to 3.34 Å) and 2 Mo at 2.83 and 3.28 Å", "Mo": "4 Ta (2 at 2.75 and 2 at 3.25 Å), 8 Nb (4 at 2.79 to 2.83 and 4 at 3.28 to 3.29 Å) and 2 Mo at 2.88 Å"}, "lowest_mixture_of_other_formulas": [{"formula": "Nb", "share_of_atoms": 0.571}, {"formula": "Ta2Mo", "space_group": "I4/mmm", "share_of_atoms": 0.429, "formation_energy_eV_per_atom": -0.158, "structure_is_from": "Alexandria"}], "energy_above_that_mixture_meV_per_atom": 37}, "notes_on_the_results": {"notes": ["No lower state came from starting with parallel or opposed spins."]}, "run_times": {"relaxation_and_ground_state": ["The learned potential PET-MAD, first guess at the structure, which DFT may not use (7 atoms): 15 s on 4 vCPUs (AMD EPYC).", "r²SCAN single point, 5 runs (7 atoms): from 12 s (72 k-points, spin-polarised) to 18 s (320 k-points, light settings) on 4 vCPUs (AMD EPYC), summing to 81 s.", "r²SCAN single point, 18 runs: from 9 s (7 atoms, 300 k-points, spin-polarised, light settings) to 20 s (14 atoms, 160 k-points, spin-polarised, light settings) on 16 vCPUs (AMD EPYC), summing to 4.4 min.", "r²SCAN relaxation, 2 runs (7 atoms): 17 s (350 k-points, 6 steps) and 29 s (833 k-points, 5 steps) on 16 vCPUs (AMD EPYC).", "r²SCAN single point with band energies (7 atoms, 420 k-points, bands at 1,042 k-points): 18 s on 16 vCPUs (AMD EPYC).", "r²SCAN single point with density of states (7 atoms, 160 k-points, 1,280-point k-mesh for the density of states): 12 s on 16 vCPUs (AMD EPYC).", "r²SCAN+SOC single point with density of states (7 atoms, 160 k-points, 1,280-point k-mesh for the density of states): 35 s on 16 vCPUs (AMD EPYC).", "Together these used 1.8 vCPU-hours."]}}